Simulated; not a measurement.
{"formula": "Li3Sb", "space_group": "P6_3/mmc", "property": "electronic permittivity and Born charges", "method": {"name": "HSE06 perturbation theory, with the ions held, on the structure from r²SCAN", "program": "dft", "known_error": "In our tests of HSE06 on 19 crystals without moments, the electronic permittivity was typically 2% from the measured one, and at worst 35% too low."}, "notes": ["The indices and the reflectance, at normal incidence, hold well below the gap and above the vibrations, and the polarisability is by Clausius and Mossotti's relation. A single permittivity is a mean over directions, and the single index and the reflectance follow from the mean electronic permittivity. The principal indices are listed lowest first, and the birefringence is their spread.", "Tensors have x along a and y in the plane of a and b, and a Born tensor is that of the atom at its site's listed position, with a row for each direction of the field. An element's sites are numbered in the structure's order.", "The structure's stability wasn't tested in HSE06.", "The values leave out spin–orbit coupling.", "The remaining notes are on the crystal's structure and ground state.", "With spin–orbit coupling a gap in r²SCAN is usually too narrow, so it needn't be nearer the real one than the gap without."], "caution": "Some of these results are doubtful; see the notes after them.", "values": {"electronic_permittivity": 7.28, "refractive_index": 2.7, "principal_refractive_indices": [2.663, 2.717, 2.717], "birefringence": 0.054, "reflectance_below_the_gap": 0.211, "electronic_polarisability_Å3_per_formula_unit": 12.8, "electronic_permittivity_tensor": [[7.38, 0, 0], [0, 7.38, 0], [0, 0, 7.09]], "born_charges_e": [{"site": "Li1", "mean": 0.8, "tensor": [[1.04, 0, 0], [0, 1.04, 0], [0, 0, 0.32]]}, {"site": "Li2", "mean": 0.9, "tensor": [[0.82, 0, 0], [0, 0.82, 0], [0, 0, 1.07]]}, {"site": "Sb", "mean": -2.6, "tensor": [[-2.68, 0, 0], [0, -2.68, 0], [0, 0, -2.46]]}]}, "structure": {"cell": {"a": 4.679, "c": 8.329}, "sites": [["Li", "2b", 0, 0, 0.25], ["Li", "4f", "1/3", "2/3", 0.5877], ["Sb", "2c", "1/3", "2/3", 0.25]], "relaxed_in": "r²SCAN", "starting_structure": "a measured one from the Crystallography Open Database"}, "ground_state": {"method": "r²SCAN", "program": "dft", "energy_above_hull_meV_per_atom": 0, "magnetic_order": "none"}, "notes_on_the_results": {"notes": ["Where the gap without exact exchange is narrow or closed, as it is here, HSE06's electronic permittivity can be far off.", "The remaining notes are on the crystal's structure and ground state.", "Without spin–orbit coupling, a narrow gap in r²SCAN of a compound of Sb, Te, Hg or Tl can be too wide as well as too narrow."]}, "run_times": {"this_property": ["HSE06 single point (8 atoms, 48 k-points): 5 s on 16 vCPUs (Intel Xeon).", "HSE06 DFPT permittivity and Born charges with their ground state (8 atoms, 48 k-points, 600-point k-mesh for the field's response in a reduced basis, 18-point k-mesh for the exact exchange in that response): 5.8 min on 16 vCPUs (AMD EPYC).", "Together these used 95 vCPU-minutes."]}}